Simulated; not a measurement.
{"formula": "Ta3CuAl2C", "space_group": "Fd-3m", "property": "optical response and colour of a metal", "method": {"name": "r²SCAN", "program": "dft", "known_error": "In our tests on 21 metals, its reflectance near 633 nm missed the measured one by 4 percentage points in the median, but by 19 to 28 in copper, TiN and AuAl₂, and in an earlier test by 38 in VN."}, "notes": ["The spectrum is that of independent particles, without local fields or spin–orbit coupling. The free electrons' damping isn't calculated, but taken as 0.1 eV. The transitions between bands are smeared by 0.1 eV, and their lifetimes, which would smooth peaks and dips, are left out.", "A reflectance is a flat surface's at normal incidence, and the colour is that of its mirror reflection in daylight. They and ε are means over polarisations. The film is free-standing and has that mean ε, and the sunlight is AM1.5G. The sphere is far smaller than the wavelength, and a value for a range is a mean over photon energy. The dip is the lowest clear local minimum from 390 to 750 nm, and its place is only rough.", "The lowest plasmon is taken as the first energy at which ε₁ rises through zero with an ε₂ under 2, or under 5 if that zero is sharp. The strongest peak of energy loss can lie far higher. Over 8 eV ε₁ often grazes zero, so the plasmon can be many eV wide, and another zero could have counted. Its energy hasn't been tested against measurement."], "values": {"unscreened_plasma_energy_of_free_electrons_eV": 2.15, "lowest_plasmon_eV": 20.13, "interband_onset_eV": null, "reflectance_percent": {"450 nm": 42, "550 nm": 51, "633 nm": 52, "650 nm": 55}, "permittivity_at_633_nm": {"ε1": -0.73, "ε2": 17}, "dip_in_reflectance": {"wavelength_nm": 430, "reflectance_percent": 40}, "interband_ε2": {"0.5 eV": 57, "0.75 eV": 40, "1 eV": 41, "1.25 eV": 37, "1.5 eV": 33, "2 eV": 16, "3 eV": 14, "5 eV": 11}, "plasmonic_quality_−ε1/ε2_at_633_nm": 0.04, "colour_CIELAB": {"L*": 76, "a*": -4, "b*": 7, "C*": 8}, "sunlight_absorbed_by_an_opaque_piece_percent": 44, "daylight_through_a_10_nm_film_percent": 25, "absorption_of_a_small_sphere_in_water_um2_per_um3": {"400 to 700 nm": 14, "700 to 1350 nm": 4.1}, "mean_interband_ε2_from_800_to_2500_nm": 40}, "structure": {"origin_choice": 2, "cell": {"a": 11.651}, "sites": [["Ta", "48f", 0.4416, 0.125, 0.125], ["Cu", "16c", 0, 0, 0], ["Al", "32e", 0.2082, 0.2082, 0.2082], ["C", "16d", 0.5, 0.5, 0.5]], "relaxed_in": "r²SCAN", "starting_structure": "a guess, made by putting other elements into another crystal's structure, and relaxing or resizing it with learned potentials"}, "ground_state": {"method": "r²SCAN", "program": "dft", "energy_above_hull_meV_per_atom": 0, "magnetic_order": "none"}, "notes_on_the_results": {"notes": ["The mean ε₁ first rises through zero at 0.58 eV, but with an ε₂ of 44 that is too damped to count as a plasmon. The lowest zero that is sharp, or has little loss, is the plasmon at 20.13 eV.", "Up to 8 eV, the mean ε₂ of the transitions between bands has a local peak of 16 at 3.5 eV. It is already over 1 at 0.3 eV, the lowest energy that is looked at, so no onset is given. A clear window, in which it stays under 1 just above the plasmon, is looked for only where the plasmon lies under 5 eV.", "Between 0.5 and 5 eV, a small sphere of it in water absorbs with its most prominent peak at 2.76 eV, where its cross-section for each volume is 19 μm² per μm³ and ε is 2.8 + 12i. By 5 eV that cross-section has risen further, to 40. The sphere's plasmon needs ε₁ near −3.5 and a small ε₂."]}, "run_times": {"this_property": ["r²SCAN single point with independent-particle optics (28 atoms, 6×6×6 k-mesh, 319 bands, k·p interpolation between the k-points): 2.5 min on 4 vCPUs (AMD EPYC)."]}}